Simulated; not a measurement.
{"property": "binding of a point defect to a dislocation", "host": "GaAs", "host_structure": "zinc-blende", "dislocation": "perfect 60° dislocation", "burgers_vector": "1/2⟨110⟩, 4.01 Å long", "line": "⟨110⟩", "glide_plane": "{111}", "core": "As core", "form": "glide set, with a 5/7 ring and a single period (rings as seen along the line)", "defect": "Zn in place of Ga", "series": ["Substitutes for Ga, and its vacancy, at the perfect 60° dislocation (As core) in GaAs, by defect", "Zn in place of Ga at the dislocations of GaAs, by dislocation"], "definition": "The defect's energy in the perfect crystal less that at its best place found at the core, each over the same cell without it, so that a positive value means attraction. The defect is defined by the atoms added and removed, and may take any shape. The main value has the Fermi level at the middle of each method's own gap, and on each side the charge that HSE06 makes stable there, among those found. The cores' own bands keep their filling.", "cell": "A periodic cell of 576 atoms, 16.0 Å long along the line, has two straight dislocations of opposite sign. Each lies 20 Å from the nearest other, and the cell was strained to cancel its mean stress, except along the line. They were begun undissociated, and the cell is too small for widely split partials. The two cores are chemically unlike, and can carry opposite charges, which shifts each one's electrostatic potential. One dislocation takes the defect.", "method": "Plane-wave PAW DFT in our DFT code, at 0 K, with no vibrations or spin–orbit coupling. Every run has a cutoff of 330 eV (the middle of its fade, and below the program's default for many elements), with our DFT code's larger frozen core for As, and Gaussian smearing of 0.01 eV. r²SCAN relaxed the structures, at its own lattice. The values in HSE06 and a dielectric-dependent r²SCAN hybrid (8.6% exact exchange, which is 1/ε∞ in r²SCAN) are single points on those. Each supercell's energy follows our DFT code's search for lower electronic states, magnetic ones included. The reference is a perfect supercell of 576 atoms with the same length along the line. Forces are under 0.02 eV/Å, at the k-point (¼, ¼, ¼). Charged cells have Kumagai and Oba's correction, with r²SCAN's static permittivity (a mean of 13.7), and the two cells are aligned by the potential at the atoms farthest from the cores. A charge counts only where our own test finds its carriers bound to the defect, and not spread through the cell or along a core. A carrier that only a hybrid's own relaxation would trap is missed.", "search": "At the core the learned potential PET-MAD made 55 relaxations, from unlike sites and from random leaps. At each charge of the main search another learned potential relaxed 34 starts. DFT relaxed 29 structures: the lowest of those and some sites picked for their strain or bonding, and at other charges its own lowest and some with a bond opened, and some in or beside the form in which the clean core traps a pair of carriers. The perfect crystal was searched likewise, with 4 in DFT.", "known_errors": "This kind of calculation missed its small check against measurements. In Si, r²SCAN binds neutral O 44% and neutral B 90% more strongly than measured, and neutral Au 53% more weakly, though measurements average over sites. A weaker check of sites, mostly against images of nitride alloys, passed with 9 of 10: in eight cases in GaN, AlN and diamond (four from one experiment) r²SCAN puts the solute on the observed side of the core, as its size alone would, and in GaN it picks the dislocation that gathers more Al, but not the one that gathers more Mg. Binding energies in other hosts, and the charge levels, are unchecked. In 15 repeats, a cell with 1.8 times the atoms changed r²SCAN's binding by 0.025 eV (3%) on average, and by up to 0.08 eV (20%) for a charged dopant in GaAs. In 5, a longer line changed it by 0.016 eV (1%) on average. In 29 random cases, two searches from different seeds, one twice as wide and neither with exchanges of atoms, gave main values within 0.05 eV in 25. For a vacancy and an interstitial in SiC they differed by 0.6 and 0.7 eV (19 and 66%). In 6 cases the energy at some charge differed by over 0.1 eV, so the other charges and the levels are less sure. On 67 bindings in 14 semiconductors, r²SCAN in VASP differed by 0.024 eV (2%) on average, and at most by 0.18 eV (43%), for Cu in InP. That leaves out five in which VASP ended in another spin state, and those in which it gave no value. In 58 tests of r²SCAN, PBEsol and RPBE on small cells, these settings gave forces within 0.5% of those at 600 eV with the default cores.", "doubts": ["A charged defect's binding here includes the electrostatic potential of a charged line, which depends on the distance to the other core, and in a real crystal on its screening."], "charge": {"at_the_core": -1, "in_the_perfect_crystal": -1}, "binding_energy_eV": {"r²SCAN": 0.26, "HSE06": 0.3, "dielectric-dependent r²SCAN hybrid": 0.29}, "agreement": "All find attraction. They span 0.04 eV, or 14% of their mean size.", "by_charge": {"+3": {"r²SCAN at the core": "leaves holes in a band", "r²SCAN in the perfect crystal": "not calculated"}, "+1": {"r²SCAN at the core": "4 As at 2.46–2.65 Å, 0.0 μB", "r²SCAN in the perfect crystal": "leaves holes in a band"}, "0": {"r²SCAN at the core": "4 As at 2.45–2.63 Å, 1.0 μB", "r²SCAN in the perfect crystal": "leaves holes in a band"}, "−1": {"r²SCAN at the core": "4 As at 2.46–2.63 Å, 0.0 μB", "r²SCAN in the perfect crystal": "4 As at 2.43–2.44 Å, 0.0 μB", "binding_eV": {"r²SCAN": 0.26, "HSE06": 0.3}}}, "charge_levels": {"about": "Transitions between the charges that count, in eV above the perfect crystal's valence edge, so with no shallow, hydrogen-like ones. HSE06 has only the charges that r²SCAN makes stable, or nearly so, in or near its gap, at the core or in the crystal. The core's are given only within the window in which the clean core stays neutral, as judged by the clean array's bands and by opening or forming a bond to trap two carriers, with like trials of one. Here it's narrowed by a deeper trap, which separate runs found by relaxing a guest's charged form without the guest.", "r²SCAN": {"crystal's_gap": 0.96, "in_the_perfect_crystal": "none found", "window": [0.16, 0.72], "at_the_core": {"+1/−1": 0.37}, "binding_eV_with_the_Fermi_level_at_the_window's_ends": [0.68, 0.26]}, "HSE06": {"crystal's_gap": 1.36, "in_the_perfect_crystal": "none found", "window": [0.39, 1.08], "at_the_core": {"+1/−1": 0.61}, "binding_eV_with_the_Fermi_level_at_the_window's_ends": [0.74, 0.3]}}, "by_place": {"about": "r²SCAN's binding at each unlike place that it relaxed, with the charge −1 there and in the perfect crystal. ", "columns": ["x from the core's middle (Å)", "y", "the clean site's volume (% over the crystal's)", "nearest atoms", "binding (eV)"], "rows": [[0.8, 3.8, 10.9, "4 As at 2.46–2.63 Å", 0.26], [-2.9, 3.9, 4.9, "4 As at 2.46–2.55 Å", 0.11], [-2.5, 0.7, -1.8, "4 As at 2.41–2.52 Å", 0.07], [-8.6, 10.6, 0.2, "4 As at 2.43–2.44 Å", -0.02, "between the dislocations"], [2.5, 0.6, 0.4, "4 As at 2.38–2.65 Å", -0.14], [1.1, -2.6, -6.3, "4 As at 2.40–2.43 Å", -0.36], [2.7, 0.8, 0.4, "4 As at 2.44–2.49 Å", -0.47]]}, "structures_in_r²SCAN": {"about": "Of the main states. Atoms are given in Å from the guest, with z along the line, and at the core y normal to {111}. The crystal's nearest neighbours are 2.45 Å apart. A Löwdin charge depends on its basis, and suits only a comparison of the two places.", "clean_core": {"period_ang": 4.01, "in_8.02_ang_of_line": {"rings_of_3_4_5_or_7_atoms": {"5": 2, "7": 6}, "atoms_without_their_four_usual_neighbours": {"As bonded to 1 As and 2 Ga": 2, "As bonded to 1 As and 3 Ga": 2}}, "shortest_and_longest_bonds_ang": {"Ga–As": [2.38, 2.63], "As–As": [2.46, 2.46]}, "least_and_greatest_bond_angle_deg": [83, 137]}, "at_the_core": {"ang_from_the_core's_middle": 3.8, "side": "away from the extra half-plane (stretched)", "clean_site's_Voronoi_volume_percent_over_the_crystal's": 10.9, "clean_site's_neighbours": {"As": 4}, "electron's_potential_energy_at_the_clean_site_over_the_far_atoms'_eV": -0.2, "nearest_atoms": "4 As at 2.46–2.63 Å", "ang_off_its_site": 0.02, "host_atoms_that_moved_over_0.3_bonds": 0, "Lowdin_charge_e": 1.22, "moment_added_to_the_cell_muB": 0.0, "charge_correction_eV": 0.05, "atoms": ["Zn 0.00 0.00 0.00", "As 1.32 -0.73 -1.94", "As 1.34 -0.74 2.02", "As -0.03 2.55 -0.03", "As -2.53 -0.71 -0.15", "Ga 0.05 0.00 3.98", "Ga 0.05 -0.01 -3.99", "Ga 3.61 0.18 -1.88", "Ga 1.79 -3.17 -1.88", "Ga -3.70 0.17 1.83", "Ga -1.19 3.46 1.93", "Ga 2.27 3.48 0.05", "Ga -1.19 3.45 -2.02", "As -0.21 -4.08 -0.90", "Ga 3.62 0.18 2.16", "Ga 1.81 -3.17 2.16", "Ga -3.70 0.16 -2.12"]}, "in_the_perfect_crystal": {"nearest_atoms": "4 As at 2.43–2.44 Å", "ang_off_its_site": 0.0, "host_atoms_that_moved_over_0.3_bonds": 0, "Lowdin_charge_e": 1.26, "moment_added_to_the_cell_muB": 0.0, "charge_correction_eV": 0.06, "atoms": ["Zn 0.00 0.00 0.00", "As 1.15 -0.81 1.99", "As 1.15 -0.81 -1.99", "As 0.00 2.44 0.00", "As -2.30 -0.81 0.00", "Ga 0.02 -0.02 3.99", "Ga 3.44 -0.02 2.01", "Ga 1.16 -3.24 2.01", "Ga 0.02 -0.02 -3.99", "Ga 2.28 3.27 0.00", "Ga -1.14 3.27 1.97", "Ga -2.33 -3.24 0.00", "Ga -3.47 -0.02 1.97", "Ga 3.44 -0.02 -2.02", "Ga 1.16 -3.24 -2.02", "Ga -1.14 3.27 -1.98", "Ga -3.47 -0.02 -1.98"]}}, "run_times": ["r²SCAN relaxation of the host alone in the dipole's cell, with a search for lower electronic states, in our DFT code (576 atoms): 45 s on one H200.", "a search of a defect's sites and shapes, with the learned potential PET-MAD, 2 runs (576 atoms): 152 to 223 s each on 16 vCPUs (Intel Xeon).", "r²SCAN relaxation of the defect in the dipole's cell, with a search for lower electronic states, in our DFT code, 29 runs (576 atoms): 48 to 134 s each on one H100.", "relaxations with a learned potential, and not DFT, 7 runs (576 atoms): 2 to 10 s each on one shared H100.", "r²SCAN relaxation of the host after the guest has left, in the dipole's cell, with a search for lower electronic states, in our DFT code, 4 runs (576 atoms): 47 to 74 s each on one H100.", "HSE06 single point of the defect in the dipole's cell, with a search for lower electronic states, in our DFT code, 2 runs (576 atoms): 100 to 101 s each on one H100.", "HSE06 single point of the host alone in the dipole's cell, with a search for lower electronic states, in our DFT code (576 atoms): 92 s on one H200.", "r²SCAN relaxation of carriers that the clean core traps, in the dipole's cell, with a search for lower electronic states, in our DFT code (576 atoms): 54 s on one H200.", "r²SCAN relaxation of carriers that the clean core traps, in the dipole's cell, with a search for lower electronic states, in our DFT code, 7 runs (576 atoms): 51 to 119 s each on one H100.", "dielectric-dependent r²SCAN hybrid single point of the defect in the dipole's cell, with a search for lower electronic states, in our DFT code (576 atoms): 127 s on one H100.", "dielectric-dependent r²SCAN hybrid single point of the host alone in the dipole's cell, with a search for lower electronic states, in our DFT code (576 atoms): 111 s on one H200.", "r²SCAN relaxation of the host alone in the perfect supercell, with a search for lower electronic states, in our DFT code (576 atoms): 41 s on one H100.", "r²SCAN relaxation of the defect in the perfect supercell, with a search for lower electronic states, in our DFT code, 4 runs (576 atoms): 44 to 91 s each on one H100.", "HSE06 single point of the defect in the perfect supercell, with a search for lower electronic states, in our DFT code (576 atoms): 99 s on one H100.", "HSE06 single point of the host alone in the perfect supercell, with a search for lower electronic states, in our DFT code (576 atoms): 87 s on one H200.", "dielectric-dependent r²SCAN hybrid single point of the defect in the perfect supercell, with a search for lower electronic states, in our DFT code (576 atoms): 128 s on one H100.", "dielectric-dependent r²SCAN hybrid single point of the host alone in the perfect supercell, with a search for lower electronic states, in our DFT code (576 atoms): 114 s on one H200."]}